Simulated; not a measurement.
{"formula": "V3Fe2Al2", "space_group": "R-3m", "property": "magnetocrystalline anisotropy and orbital moments", "method": {"name": "r²SCAN with spin–orbit coupling, in the projected form, by second variation, summed by tetrahedra", "program": "dft", "known_error": "On 20 ferromagnetic metals in our tests, given their measured structures and orders, it had the measured easy direction for 16 and the anisotropy constant within a factor of two for 10, but another order can reverse its sign. r²SCAN has no unique form for spins that can tilt. On 60 random magnets with small cells, in the DFT code but with smearing, older PAW data and coarser k-meshes, the spin–orbit part in its multicollinear form, which we trust less, differed from the projected form's by a median of 21%, and had the other sign for 6. In the projected form, second variation came within 10% of self-consistent runs for 56 of the 58 of those that had both."}, "notes": ["The anisotropy is for 0 K, and includes the dipolar energy. We haven't tested the orbital moments against measurements.", "The remaining notes are on the crystal's structure and ground state.", "r²SCAN can give a metal moments that are too large, or that the real one lacks, and can choose the wrong order."], "structure": {"cell": {"a": 4.182, "c": 17.776}, "sites": [["V", "3a", 0, 0, 0], ["V", "6c", 0, 0, 0.1504], ["Fe", "6c", 0, 0, 0.284], ["Al", "6c", 0, 0, 0.4236]], "relaxed_in": "r²SCAN", "starting_structure": "a calculated one from the Alexandria database"}, "values": {"anisotropy_constant_MJ_per_m3": -0.15, "anisotropy_energy_meV_per_magnetic_atom": -0.017, "easy_plane_at_right_angles_to": "c", "direction_is_clear_of_the_k_point_error": true, "orbital_moments_μB": {"spins along c": {"V1": -0.024, "V2": -0.004, "Fe": 0.029}, "spins along a": {"V1": -0.013, "V2": -0.011, "Fe": 0.038}}}, "ground_state": {"method": "r²SCAN", "program": "dft", "energy_above_hull_meV_per_atom": null, "magnetic_order": "antiferromagnetic", "kind_of_order_is_decided_in_this_method": false}, "notes_on_the_results": {"notes": ["In the calculated order, spins are opposed in all of the Fe–V2 pairs at 2.37 Å and in all of the V2–V2 pairs at 2.48 Å. An element's sites are numbered as they come in the structure. The real crystal's pattern can be another.", "Spin–orbit coupling is added to the collinear state by second variation. In r²SCAN the spin moments within atomic spheres are V1 ±1.21, V2 ±1.14, Fe ±1.69 μB. The magnetic atoms are taken to be those of V1, V2 and Fe.", "The spins lie in the plane at right angles to c. Along c they cost 0.0171 meV per magnetic atom more, so K = −0.153 MJ/m³, to within about 0.005 from the k-points and how they are summed.", "In meV per magnetic atom, the energy along a less that along c is made of −0.0098 from spin–orbit coupling in second variation with smearing, −0.0010 from removing the smearing and −0.0063 from the dipolar fields between the atoms (without a sample's shape). Half the change in each element's spin–orbit energy is V −0.0003, Fe −0.0089, Al −0.0005. That splits what two elements cause together equally between them, and would add up to the first part if second order were exact.", "Orbital moments are means over a site's atoms, projected on orthogonalised (Löwdin) atomic orbitals, in second variation, and positive where parallel to the atom's spin.", "The dipolar part is summed over the spin density of the run without spin–orbit coupling. It leaves out each atom's field on itself, taking an atom to be all the points that lie nearest to it. With touching spheres as the atoms, it would be −0.0066 meV per magnetic atom, in place of −0.0063.", "In its projected form, r²SCAN sees the spin density only along the direction that is being tested, so a tilt of the spins away from that direction has no exchange field.", "The finest k-mesh has 3,136 points. The directions' energies are summed on it by tetrahedra, which have no smearing but converge more slowly with the k-mesh. The density, the spin and orbital moments and the elements' shares have a Gaussian smearing of 0.1 eV. The PAW data and the cutoff, of 561 eV, are the defaults of the DFT code.", "The remaining notes are on the crystal's structure and ground state.", "The energy above the hull isn't given."]}, "run_times": {"this_property": ["r²SCAN single point (14 atoms, 392 k-points, spin-polarised): 23 s on 4 vCPUs (Intel Xeon).", "NumPy and SciPy, dipolar sum over the spin density: 5 s on 4 vCPUs (Intel Xeon).", "r²SCAN single point with force-theorem magnetic anisotropy, continued from the converged state, 2 runs (14 atoms, 392 k-points, spin-polarised): 79 s and 4.9 min (3,136-point k-mesh for the non-self-consistent bands) on 4 vCPUs (Intel Xeon).", "Together these used 27 vCPU-minutes."]}}